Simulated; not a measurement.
{"formula": "TiNbV4", "space_group": "F-43m", "property": "relaxed structure and formation energy", "method": {"name": "r²SCAN", "program": "dft", "known_error": "On magnetic metals in our tests, it missed measured formation enthalpies by 0.08 eV per atom and volumes by 2% on average. Its competing phases and elements may have used any of our builds. Put on one zero, their energies agreed within 0.13 meV per atom in nine of ten, but about one magnetic run in fifty ended in another state."}, "notes": ["A learned potential took the relaxation's first steps, and DFT finished it. No distortion of lower symmetry was looked for, except any that an order of spins or orbitals brings, so the crystal may be unstable against one.", "The hull is built from a list of measured and predicted phases of these elements, in the same method. Most of those were relaxed by a learned potential and then loosely by DFT, which in a few left the potential's cell as it was.", "In our tests the cohesive energies of 22 transition metals missed by 0.4 eV per atom on average, and a compound carries its elements' errors in proportion.", "The states at the Fermi level are averaged over about 0.1 eV.", "The formation energy is relative to ω-Ti (lower in r²SCAN than its usual form), bcc Nb and bcc V.", "Our list of phases has no other structure of this formula, so none was compared."], "caution": "Some of these results are doubtful; see the notes after them.", "values": {"formation_energy_eV_per_atom": 0.022, "energy_above_hull_meV_per_atom": 62, "cohesive_energy_eV_per_atom": 4.95, "band_gap_eV": 0.0, "states_at_fermi_level_per_eV_per_atom": 1.65, "unenhanced_sommerfeld_coefficient_mJ_per_K2_per_mol_of_atoms": 3.88, "density_g_per_cm3": 6.4, "volume_Å3_per_atom": 14.89, "magnetic_order": "ferromagnetic", "kind_of_order_is_decided_in_this_method": false, "net_moment_μB_per_formula_unit": 1.56, "dimensions_of_bonding": 3, "is_polar": false, "nearest_neighbours_Å": {"V–V": 2.5, "Nb–V": 2.94, "Ti–V": 2.94}, "neighbours": {"Ti": "12 V at 2.94 Å and 4 Nb at 3.07 Å", "Nb": "12 V at 2.94 Å and 4 Ti at 3.07 Å", "V": "6 V (3 at 2.50 and 3 at 2.51 Å), 3 Ti at 2.94 Å and 3 Nb at 2.94 Å [icosahedron]"}, "lowest_mixture_of_other_formulas": [{"formula": "NbV2", "space_group": "P6_3/mmc", "share_of_atoms": 0.5, "formation_energy_eV_per_atom": -0.063, "structure_is_by_analogy": true}, {"formula": "TiV2", "space_group": "I4/mmm", "share_of_atoms": 0.5, "formation_energy_eV_per_atom": -0.016, "structure_is_from": "Alexandria"}], "energy_above_that_mixture_meV_per_atom": 62}, "structure": {"cell": {"a": 7.097}, "sites": [["Ti", "4a", 0, 0, 0], ["Nb", "4c", 0.25, 0.25, 0.25], ["V", "16e", 0.6252, 0.6252, 0.6252]], "relaxed_in": "r²SCAN", "before_relaxation": {"source": "a calculated one from the Alexandria database", "space_group": "F-43m", "cell": {"a": 7.127}, "sites": [["Ti", "4a", 0, 0, 0], ["Nb", "4c", 0.25, 0.25, 0.25], ["V", "16e", 0.6253, 0.6253, 0.6253]]}}, "notes_on_the_results": {"notes": ["The magnetic order is undecided, since the lowest states are too close to rank with confidence. DFT often gives a metal weak moments that the real one lacks, so this one's may not be real."]}, "run_times": {"relaxation_and_ground_state": ["The learned potential PET-OMat, first guess at the structure, which DFT may not use (6 atoms): 11 s on 4 vCPUs (AMD EPYC).", "r²SCAN single point, 11 runs: from 6 s (6 atoms, 7×7×7 k-mesh, light settings) to 1.8 min (12 atoms, 216 k-points, spin-polarised, light settings) on 4 vCPUs (Intel Xeon), summing to 6.2 min.", "r²SCAN relaxation (6 atoms, 432 k-points, spin-polarised, 4 steps): 23 s on 4 vCPUs (Intel Xeon).", "r²SCAN single point with band energies (6 atoms, 1,024 k-points, bands at 96 k-points, spin-polarised): 47 s on 4 vCPUs (Intel Xeon).", "Together these used 30 vCPU-minutes."]}}